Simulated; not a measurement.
{"formula": "K3Ca2TcO6", "space_group": "C2/m", "property": "relaxed structure and formation energy", "method": {"name": "r²SCAN", "program": "dft", "known_error": "On oxides and halides in our tests, it missed measured formation enthalpies by 0.07 eV per atom and volumes by 1% on average. Its competing phases and elements may have used any of our builds. Put on one zero, their energies agreed within 0.13 meV per atom in nine of ten, but about one magnetic run in fifty ended in another state."}, "notes": ["A learned potential took the relaxation's first steps, and DFT finished it. No distortion of lower symmetry was looked for, except any that an order of spins or orbitals brings, so the crystal may be unstable against one.", "The hull is built from a list of measured and predicted phases of these elements, in the same method. Most of those were relaxed by a learned potential and then loosely by DFT, which in a few left the potential's cell as it was.", "In our tests the cohesive energies of 22 transition metals missed by 0.4 eV per atom on average, and a compound carries its elements' errors in proportion.", "The density takes Tc's mass number as 98.", "A label such as K1 counts that element's sites, in the structure's order.", "The formation energy is relative to bcc K, fcc Ca, hcp Tc and O₂ molecules.", "Our list of phases has no other structure of this formula, so none was compared.", "Technetium has no stable isotope, so this crystal is radioactive.", "Its gap is called direct or indirect in the zone of the magnetic cell, which is twice as large as the crystal's primitive cell and folds its bands.", "r²SCAN can choose the wrong magnetic order, or give one to a crystal that really has none."], "caution": "Some of these results are doubtful; see the notes after them.", "values": {"formation_energy_eV_per_atom": -2.209, "energy_above_hull_meV_per_atom": 11, "cohesive_energy_eV_per_atom": 4.71, "band_gap_eV": 0.42, "gap_is_direct": true, "least_direct_gap_eV": 0.42, "density_g_per_cm3": 3.7, "volume_Å3_per_atom": 14.65, "magnetic_order": "antiferromagnetic", "kind_of_order_is_decided_in_this_method": false, "net_moment_μB_per_formula_unit": 0.0, "dimensions_of_bonding": 3, "is_polar": false, "nearest_neighbours_Å": {"Tc–O": 1.98, "Ca–O": 2.32, "K–O": 2.63}, "neighbours": {"K1": "6 O (4 at 2.63 and 2 at 2.87 Å)", "K2": "6 O (2 at 2.63, 2 at 2.66 and 2 at 2.92 Å)", "Ca": "6 O (2 at 2.32, 2 at 2.36 and 2 at 2.37 Å) [CaO₆ octahedron, angles 71 to 100°]", "Tc": "6 O (4 at 1.98 and 2 at 2.07 Å) [TcO₆ octahedron]", "O1": "1 Tc at 2.07 Å, 2 Ca at 2.32 Å and 3 K (2 at 2.63 and 1 at 2.87 Å)", "O2": "1 Tc at 1.98 Å, 2 Ca at 2.36 and 2.37 Å and 3 K (1 at 2.63, 1 at 2.66 and 1 at 2.92 Å)"}, "shortest_distances_of_other_pairs_Å": {"Ca–Ca": 3.28, "K–K": 3.31, "Ca–Tc": 3.34, "K–Ca": 3.59, "K–Tc": 3.59}, "lowest_mixture_of_other_formulas": [{"formula": "CaO", "space_group": "Fm-3m", "share_of_atoms": 0.333, "formation_energy_eV_per_atom": -3.219, "structure_is_from": "the Materials Project"}, {"formula": "K4TcO5", "space_group": "I4", "share_of_atoms": 0.333, "formation_energy_eV_per_atom": -1.722, "structure_is_from": "Alexandria"}, {"formula": "K5Tc2O6", "space_group": "C2/c", "share_of_atoms": 0.217, "formation_energy_eV_per_atom": -1.645, "structure_is_by_analogy": true}, {"formula": "K2TcO4", "space_group": "C2/m", "share_of_atoms": 0.117, "formation_energy_eV_per_atom": -1.853, "structure_is_by_analogy": true}], "energy_above_that_mixture_meV_per_atom": 11}, "structure": {"cell": {"a": 5.82, "b": 9.963, "c": 6.378, "beta": 108}, "sites": [["K", "2a", 0, 0, 0], ["K", "4g", 0, 0.3322, 0], ["Ca", "4h", 0, 0.1647, 0.5], ["Tc", "2d", 0, 0.5, 0.5], ["O", "4i", 0.2668, 0, 0.6889], ["O", "8j", 0.2034, 0.3575, 0.6821]], "relaxed_in": "r²SCAN", "before_relaxation": {"source": "a calculated one from the Alexandria database", "space_group": "C2/m", "cell": {"a": 5.86, "b": 10.142, "c": 6.433, "beta": 107.78}, "sites": [["K", "2a", 0, 0, 0], ["K", "4g", 0, 0.333, 0], ["Ca", "4h", 0, 0.1666, 0.5], ["Tc", "2d", 0, 0.5, 0.5], ["O", "4i", 0.2724, 0, 0.6843], ["O", "8j", 0.2066, 0.3552, 0.6845]]}}, "notes_on_the_results": {"notes": ["Through its 6 O, Ca shares edges with 3 Ca and 3 Tc. Through its 6 O, Tc shares edges with 6 Ca. That count leaves out K.", "The magnetic order is undecided, since the lowest states are too close to rank with confidence.", "The gap depends on the order: in r²SCAN and on the same k-points, another state, with a net moment of 2.0 μB per formula unit, has a gap that is 0.16 eV narrower.", "Without a U, the gap in r²SCAN of a compound with moments on an open d shell can be several times too narrow."]}, "run_times": {"relaxation_and_ground_state": ["The learned potential PET-MAD, first guess at the structure, which DFT may not use (12 atoms): 8 s on 4 vCPUs (Intel Xeon).", "r²SCAN single point, 7 runs (12 atoms): from 14 s (84 k-points, light settings) to 27 s (4×4×4 k-mesh, spin-polarised) on 4 vCPUs (Intel Xeon), summing to 2.5 min.", "r²SCAN single point, 9 runs (spin-polarised): from 11 s (24 atoms, 48 k-points, light settings) to 43 s (12 atoms, 240 k-points) on 16 vCPUs (Intel Xeon), summing to 3.0 min.", "r²SCAN relaxation (12 atoms, 240 k-points, spin-polarised, 10 steps): 40 s on 16 vCPUs (Intel Xeon).", "r²SCAN single point with band energies, 2 runs (24 atoms, 120 k-points, spin-polarised): 41 s (bands at 51 k-points) and 72 s (bands at 122 k-points) on 16 vCPUs (Intel Xeon).", "Together these used 99 vCPU-minutes."]}}